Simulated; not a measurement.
{"formula": "IrSiTe", "space_group": "P2_1/c", "property": "spin–orbit splittings at the band edges", "method": {"name": "r²SCAN with spin–orbit coupling", "program": "dft", "known_error": "In our tests on 11 semiconductors with no atom heavier than tellurium, r²SCAN's split-off energies were typically 5% under the measured ones (in Carrier and Wei, arXiv:cond-mat/0403409), while its gaps are usually too narrow, and its spin splittings have had only one test against measurement (Sakano et al., arXiv:1205.3005)."}, "notes": ["The bands, and so the gap, were made self-consistent with spin–orbit coupling, with no atom moved.", "The crystal has an inversion, which with time reversal keeps every level twofold, so no band's spins are split.", "Coordinates of k are in the reciprocal axes of the conventional cell."], "caution": "The crystal's structure or ground state is in some doubt; see the notes after the results.", "structure": {"cell": {"a": 6.359, "b": 6.289, "c": 6.363, "beta": 113.54}, "sites": [["Ir", "4e", 0.2108, 0.0159, 0.2058], ["Si", "4e", 0.1429, 0.1477, 0.8328], ["Te", "4e", 0.3405, 0.6191, 0.1417]], "relaxed_in": "r²SCAN", "starting_structure": "a calculated one from the Alexandria database"}, "values": {"r²SCAN_gap_without_the_coupling_eV": 1.13, "r²SCAN_gap_with_the_coupling_eV": 1.11, "valence_top_at": "near k = (0.1, 0, 0.36)", "conduction_bottom_at": "Γ", "valence_spin_splitting_meV": 0, "valence_spin_splitting_coefficient_α_eV_Å": 0, "conduction_spin_splitting_meV": 0, "conduction_spin_splitting_coefficient_α_eV_Å": 0}, "ground_state": {"method": "r²SCAN", "program": "dft", "energy_above_hull_meV_per_atom": 0, "magnetic_order": "none"}, "notes_on_the_results": {"notes": ["Without the coupling, neither edge is a threefold level that lies clear of the other bands, so no split-off energy is given.", "The remaining notes are on the crystal's structure and ground state.", "Without spin–orbit coupling, a narrow gap in r²SCAN of a compound of Sb, Te, Hg or Tl can be too wide as well as too narrow."]}, "run_times": {"this_property": ["r²SCAN+SOC single point with band energies (12 atoms, 40 k-points, with a search for the band edges): 11 min on 16 vCPUs (AMD EPYC)."]}}